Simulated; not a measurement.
{"formula": "Mg3(BO3)2", "space_group": "Pnnm", "property": "point defect", "of": {"defect": "N on O's site", "site": ["O", "4g", 0.2508, 0.6793, 0]}, "method": {"name": "r²SCAN supercell at one k-point, searched from several starting structures in PBEsol, relaxed in VASP, given its energies by single points in our DFT code, corrected for its size, and set against HSE06's band edges", "program": "VASP 6.6.1 for the supercells' structures, with our DFT code for their energies, our DFT code for the band edges and the permittivity, our DFT code for the search for higher spins, and pydefect 0.10.1 for the correction", "known_error": "Twenty-four acceptors' levels were 0.26 eV from measured ones on average, and mostly too deep; formation energies were 0.5 eV off for Schottky and Frenkel pairs, nearly all in halides, and a like calculation of neutral oxygen vacancies was 0.8 eV off. All those tests but the oxygen vacancies' had VASP's energies for the supercells, and not our DFT code's. For those energies the cells weren't relaxed again in our DFT code, which would usually change the energies only slightly. A capture's relaxation and emission peak are more sensitive to that."}, "notes": ["Charges from +1 to −1 were calculated, in a supercell of 88 atoms whose images lie 10.0 Å apart. There, at one mean-value k-point, away from Γ, VASP relaxed nine defect structures with PBEsol, and then, with r²SCAN, the best at each charge that the defect held. A relaxation stops, often at its first step in the second functional, once it is predicted to gain under 4 meV more in the first or 8 meV in the second, and that gain is counted. One that runs out of steps may have up to 50 meV left. The size correction (after Kumagai and Oba) uses a static permittivity of 7.0 to 7.4 by axis. Of two sites it is on the one that is lowest at a charge of −1, by 0.65 eV in PBEsol. Its other charges were started only there, and on another site its levels may differ.", "The remaining notes are on the crystal's structure and ground state.", "The gap in r²SCAN is typically 20 to 30% too narrow, by our tests."], "structure": {"cell": {"a": 4.499, "b": 5.39, "c": 8.411}, "sites": [["Mg", "2a", 0, 0, 0], ["Mg", "4f", 0, 0.5, 0.1867], ["B", "4g", 0.4539, 0.2555, 0], ["O", "4g", 0.2508, 0.6793, 0], ["O", "8h", 0.2019, 0.7044, 0.3609]], "relaxed_in": "r²SCAN", "starting_structure": "a measured one from the Crystallography Open Database"}, "values": {"host_band_gap_eV": 7.27, "stable_charges": [1, 0, -1], "transition_levels": [{"charges": "+1/0", "above_valence_band_eV": null, "below_conduction_band_eV": null}, {"charges": "0/-1", "above_valence_band_eV": 2.96, "below_conduction_band_eV": 4.31}], "formation_energy_with_fermi_level_at_valence_band_top_eV": {"+1": null, "0": 2.87, "-1": 5.82}, "formation_energy_with_fermi_level_in_mid_gap_eV": 2.19, "growth_for_these_energies": {"favours_the_defect": "most", "chemical_potentials_from_elements_at_0_K_eV": {"N": -1.03, "O": -3.48}, "in_equilibrium_with": ["N₂ gas at 1000 K and 1 bar", "solid MgO from the Materials Project", "solid BN from the Materials Project"]}, "unpaired_electrons": {"+1": null, "0": 1, "-1": 0}, "capture_of_a_carrier": {"charge_before": 0, "captures": "electron", "zero_phonon_line_eV": 4.31, "relaxation_energy_eV": null, "mean_phonon_energy_meV": null, "huang_rhys_factor": null, "classical_barrier_to_nonradiative_capture_eV": null, "emission_peak_if_radiative_eV": null, "emission_width_at_300_K_eV": null}}, "ground_state": {"method": "r²SCAN", "program": "our DFT code", "energy_above_hull_meV_per_atom": 0, "magnetic_order": "none"}, "notes_on_the_results": {"notes": ["Aligned by the mean electrostatic potential, HSE06's valence-band top lies 0.90 eV below r²SCAN's, and its conduction-band bottom 0.19 eV above r²SCAN's, whose gap is 6.18 eV with the supercell's settings. Unless it is said below, a deep level stays put while those edges move, so its depth changes by that edge's shift.", "The formation energies and levels are from single points in our DFT code with r²SCAN, at the same k-point, on the structures that VASP relaxed: the perfect cell's and the defect's at charges of +1, 0 and −1. The elements' energies are our DFT code's too, as the chemical potentials are. The structures, the spins, the orbitals that decide which states count and the relaxation that follows a capture are VASP's. So are r²SCAN's own gap and band edges above, and the energy by which the perfect crystal traps a carrier, which therefore compares only roughly with the energies here.", "At a charge of −1, it has 2 B at 1.42 to 1.69 Å and 3 Mg at 2.12 to 2.23 Å, where O had 1 B at 1.37 Å and 3 Mg at 2.06 to 2.16 Å, and lies 0.3 Å off the site. At a charge of 0, with one unpaired electron and 69% of the atoms' spin on one N, it has 2 B at 1.44 to 1.73 Å and 2 Mg at 2.28 Å, where O had 1 B at 1.37 Å and 3 Mg at 2.06 to 2.16 Å (of which 1 Mg is now 2.43 Å away), and lies 0.4 Å off the site. At a charge of +1, with two unpaired electrons and 68% of the atoms' spin on one N, it has 1 B at 1.48 Å and 2 Mg at 2.33 Å, where O had 1 B at 1.37 Å and 3 Mg at 2.06 to 2.16 Å (of which 1 Mg is now 2.32 Å away).", "Where a closed shell's last filled and first empty orbitals lay close in energy and were at least partly localised, our DFT code relaxed it in r²SCAN both without spin and as a triplet. For the charge of +1, where they lay 0.20 eV apart, the triplet was then relaxed in VASP too, and there it lies 0.63 eV lower than the closed shell, and so takes its place. No state with opposed spins and no net moment was sought.", "At a charge of 0 the defect can capture an electron from the conduction-band bottom, which frees 4.31 eV. The energy that the atoms then give to phonons is too sensitive to the small forces that were left on the initial structure, so it isn't given, and nor is what follows from it. Any error in HSE06's gap passes into these energies. The electron is taken from its band's edge, though by this method it first traps itself in this crystal, by perhaps 1.39 eV, which would lower the zero-phonon line by as much.", "N₂ and O₂ are taken as no richer than at 1000 K and 1 bar, and all else is at 0 K. With the Fermi level less than 1.45 eV below the conduction-band bottom its energy is below zero, so it would form until it had pushed the Fermi level back.", "Each charge's spin was chosen at a k-point that splits degenerate levels, and in PBEsol unless another came close there or a triplet was run as above, so a higher one may be the true one. Only the nearest neighbours are listed, so longer bonds may be left out. HSE06 often makes so wide a gap too narrow, by a few tenths of an eV or, in the widest, by over 2 eV, so levels may lie further from one edge or both than is given, and one just inside the true gap may be missed. The edges' error also passes into the formation energies of charged states, and of those with a shallow or localised carrier.", "With two or more holes, this defect may have a lower structure than the search found, since the atoms around it can then bond or move in more ways than were tried. So the values that this is likeliest to change aren't given, and the others are for the structures that were found."]}, "run_times": {"this_property": ["Our DFT code, r²SCAN single point (22 atoms, 48 k-points): 7 s on 4 vCPUs (AMD EPYC).", "Our DFT code, HSE06 single point with band energies (22 atoms, 32 k-points, bands at 1 k-point): 38 s on 16 vCPUs (AMD EPYC).", "Our DFT code, r²SCAN single point with band energies (22 atoms, 108 k-points, bands at 4 k-points): 11 s on 4 vCPUs (AMD EPYC).", "Our DFT code, r²SCAN DFPT Γ-point phonons, permittivity and Born charges with their ground state (22 atoms, 48 k-points, further k-points of its own for the field's response): 25 s on 16 vCPUs (AMD EPYC).", "pydefect, finite-size charge corrections, 13 runs: 2 to 3 s each on 4 vCPUs, summing to 32 s.", "Our DFT code, r²SCAN relaxation of a supercell's atoms, to compare its spins, 2 runs (88 atoms, 1 k-point): 4.4 min (2 steps) and 6.0 min (spin-polarised, 8 steps) on 4 vCPUs (Intel Xeon).", "Our DFT code, r²SCAN single point, 4 runs (88 atoms, 1 k-point): from 32 s to 80 s (spin-polarised, charged cell) on 4 vCPUs (Intel Xeon), summing to 3.0 min.", "Its runs, timed or not, include those on the perfect crystal, and any on an element, but not those behind its hull of competing phases."]}}